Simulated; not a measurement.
{"subject": "Diffusion of one Mo adatom on W(110) with In in a quarter of its top layer", "series": ["Adatoms on W(110) with In in a quarter of its top layer, in which the adatom changes", "Mo adatoms on W(110), with a solute in a quarter of its top layer, in which the solute changes"], "substrate": "The cell has In₄W₆₀ and one adatom, in 10.95 × 10.95 Å at 109°, and is 22.2 Å high. It was cut from the bcc crystal (a = 3.162 Å in r²SCAN+rVV10), with close-packed rows along x, and its lowest 32 atoms are held. The added element's arrangement is a chosen model, p(2×2), and wasn't compared with others, such as mixed, clustered or misfitted ones. The clean slab was relaxed in each semilocal method, also from one random shake, which found nothing lower by over 0.02 eV. No other reconstruction was tried, whatever the real face does.", "method": {"r²SCAN+rVV10": "Plane-wave PAW in the DFT code, with a cutoff of 450 eV (the middle of a smooth one), 3 × 3 k-points centred on Γ, Gaussian smearing of 0.15 eV extrapolated to zero, and a dipole correction. Spin is collinear, with a free moment. Each site and saddle is converged to 0.03 eV/Å on DFT's own forces, and each saddle's DFT curvature along its path is negative or nearly zero, unless a doubt says otherwise. Forces had an SCF tolerance of 1e-6 eV an atom, which is looser than the default. Each energy had the default, and the program's search for lower electronic states.", "PBEsol": "Converged in the same way at its own lattice constant (-0.2%), with a cutoff of 420 eV. Its points began at r²SCAN+rVV10's, and it had no search of its own for other sites or paths.", "RPBE": "Converged in the same way at its own lattice constant (+1.1%), with a cutoff of 420 eV. Its points began at r²SCAN+rVV10's, and it had no search of its own for other sites or paths.", "search": "The learned potential PET-MAD-S v1.6.0 and then PET-OMAD-S v1.0.0, corrected to this case's 29 r²SCAN+rVV10 points, proposed the structures. From 14 unlike places it found 2 sites and traced 4 paths between sites, and 2 exchanges with one surface atom, of which DFT followed the lowest if it came within about 0.6 eV of the hops. Every energy here is DFT's, but which sites a saddle joins, and the stability of each point in other directions, rest on that corrected potential.", "left_out": "The energies have no zero-point or thermal part, and no spin–orbit coupling. The cell is neutral, and the surface has no defects but those named."}, "known_errors": ["No measurement on a strained, capped, alloyed or partly covered metal was compared. Against 87 measured barriers on flat faces, mostly of metals, r²SCAN+rVV10's median error is 26% (0.08 eV), more often too high than too low, which misses our mark of 20%. Between cases that share an adatom or a substrate and differ by over 0.1 eV, it has the right order in 169 of 186 pairs, with a mean error of 47% of the mean difference. The measurements have errors too, and those of different laboratories sometimes differ severalfold. On the 67 that all three have, the median errors are 25% in r²SCAN+rVV10, 26% in PBEsol and 19% in RPBE.", "Against 26 measured adsorption energies of metal atoms, nearly all on metals, r²SCAN+rVV10's median error is 26% (0.53 eV; always guessing the measured median gives 15%), and it binds too strongly in 21. That misses our mark of 10%.", "A harder search from other starts, begun on another potential, was made for 24 random cases of this sort. It changed none of 31 barriers by over 0.03 eV, and 2 more had a value in only one of the searches. Rearranged structures are only met by chance, and it met one over 0.1 eV below the usual search's lowest in 1 of those cases. In one its lowest site was 1.6 eV (20%) higher.", "In 15 random cases on flat metals, two more layers with a finer k-mesh and more vacuum changed barriers by a mean of 0.01 eV (2% of their mean size) and at most 0.03 eV, and adsorption energies by a mean of 0.04 eV (1% or less of their mean size) and at most 0.14 eV. In 1 case the larger cell gave no barrier. In one more the two cells' lowest sites were unlike structures, 2.8 eV apart.", "In 11 random cases on flat metals, a wider cell changed barriers by a mean of 0.01 eV (3% of their mean size) and at most 0.07 eV, and adsorption energies by a mean of 0.04 eV (1% of their mean size) and at most 0.11 eV. In one more the two cells' lowest sites were unlike structures, 1.1 eV apart."], "meanings": "An adsorption energy is from the clean slab and the free atom, and is negative where the atom binds. A barrier for hopping is the highest saddle on the lowest route that was found from the adatom's lowest site to a copy of it, less that site's energy. A structure counts as rearranged, and not as a site, if an atom of the slab has left its place, or if the adatom lies over 2 Å below where it would touch the slab from above (by covalent radii). In an exchange the adatom takes a surface atom's place, and that atom becomes the adatom. Its barrier also counts from the lowest site.", "energies_eV": {"barrier for hopping, in the easiest direction": {"r²SCAN+rVV10": 2.006, "PBEsol": 2.253, "RPBE": 2.052}, "barrier for exchange with a surface atom": {"r²SCAN+rVV10": 2.489, "PBEsol": 2.458, "RPBE": 2.208}, "adsorption energy": {"r²SCAN+rVV10": -4.793, "PBEsol": -5.863, "RPBE": -4.664}, "energy after an exchange, from the adatom's lowest site": {"r²SCAN+rVV10": -1.211}}, "agreement_between_methods": ["The barrier for hopping spans 0.247 eV among these 3 methods, or 12% of their mean size.", "The adsorption energy spans 1.199 eV among these 3 methods, or 23% of their mean size.", "Of the easiest hop and exchange, the easiest hop is lower in r²SCAN+rVV10, PBEsol and RPBE.", "They agree on the sign of each energy that more than one of them gives."], "rates_per_second": {"about": "At 25, 100, 250 and 400 °C, for crossing one copy of that saddle from the site that its barrier counts from, by transition-state theory with no tunnelling or recrossing. Every method takes r²SCAN+rVV10's prefactors, which treat the adatom alone, on a held slab, as a quantum harmonic oscillator. The prefactors haven't been checked against measurements, and an error of 0.1 eV in a barrier changes a rate 49-fold at 25 °C and 5.6-fold at 400 °C.", "hopping, in the easiest direction": {"prefactor": "1.3e13, 1.3e13, 1.3e13, 1.3e13 (from vibrations of 3.7, 3.8 and 7.4 THz at the site, and 1.7 and 4.9 THz across the saddle)", "r²SCAN+rVV10": "1.6e-21, 1.0e-14, 6.0e-7, 1.2e-2", "PBEsol": "1.1e-25, 4.8e-18, 2.5e-9, 1.7e-4", "RPBE": "2.7e-22, 2.5e-15, 2.2e-7, 5.4e-3", "fastest_over_slowest": "1.5e4, 2.2e3, 2.4e2, 71"}, "exchange with a surface atom": {"prefactor": "1.3e13, 1.3e13, 1.3e13, 1.3e13 (assumed to be that for hopping in the easiest direction, so these rates may be tenfold off or more)", "r²SCAN+rVV10": "1.1e-29, 3.1e-21, 1.3e-11, 2.9e-6", "PBEsol": "3.7e-29, 8.2e-21, 2.6e-11, 5.0e-6", "RPBE": "6.3e-25, 1.9e-17, 6.8e-9, 3.7e-4", "fastest_over_slowest": "5.6e4, 6.2e3, 5.1e2, 1.3e2"}}, "routes_in_r²SCAN+rVV10": {"barrier for hopping, in the easiest direction": "Routes of this height span the whole plane. On the corrected potential one of them has 2 moves, of 3.3 and 2.2 Å, and advances by (-5.5, 0.0) Å.", "barrier for exchange with a surface atom": "On the corrected potential the In atom that is pushed out ends 5.0 Å from where the adatom was."}, "sites_and_saddles_in_r²SCAN+rVV10": {"lowest site": {"place": "0.3 Å from a threefold site", "nearest_neighbours_A": "2 W at 2.47, 1 W at 2.59", "height_over_the_clean_slab's_outermost_atom_A": 1.17, "most_displaced_atom_of_the_slab": "In, by 0.19 Å", "adatom's_Bader_charge_e": -0.12, "adatom's_Hirshfeld_moment_muB": 0.0, "change_in_the_work_function_eV": -0.51, "atoms_around_the_adatom_A": "Mo 0.00 0.00 0.00; W 1.30 1.02 -1.84; W -0.53 -1.56 -1.84; W -1.49 1.05 -1.83; In 2.22 -1.57 -0.97; In -3.30 -1.58 -1.18; In 0.39 3.64 -1.18; W 0.40 -0.29 -4.02"}, "saddle of the hop": {"energy_over_the_lowest_site_eV": 2.006, "place": "0.3 Å from the site atop an atom", "nearest_neighbours_A": "1 W at 2.33", "height_over_the_clean_slab's_outermost_atom_A": 1.54, "most_displaced_atom_of_the_slab": "In, by 0.09 Å", "adatom's_Bader_charge_e": 0.17, "adatom's_Hirshfeld_moment_muB": 2.99, "cell's_moment_muB": 3.05, "change_in_the_work_function_eV": -0.49, "adatom's_rough_share_of_the_motion_along_the_path": 0.93, "atoms_around_the_adatom_A": "Mo 0.00 0.00 0.00; W -0.34 0.06 -2.31; In 2.49 0.10 -1.51; In -3.05 0.07 -1.47; W 0.59 -2.52 -2.22; W -1.24 2.65 -2.22; W 1.51 2.68 -2.26; W -2.17 -2.52 -2.28"}, "saddle of the exchange": {"energy_over_the_lowest_site_eV": 2.489, "nearest_neighbours_A": "1 W at 2.44, 1 W at 2.45", "height_over_the_clean_slab's_outermost_atom_A": 1.05, "most_displaced_atom_of_the_slab": "In, by 2.04 Å, with its neighbours 2 W at 2.77, 1 Mo at 2.87 Å", "adatom's_Bader_charge_e": 0.1, "adatom's_Hirshfeld_moment_muB": 1.38, "cell's_moment_muB": 1.2, "change_in_the_work_function_eV": -0.29, "adatom's_rough_share_of_the_motion_along_the_path": 0.58, "atoms_around_the_adatom_A": "Mo 0.00 0.00 0.00; W 1.53 0.77 -1.74; W -0.24 -1.70 -1.74; In -2.34 1.63 0.30; W 2.52 -1.80 -1.71; W 0.75 3.34 -1.73; W -2.91 -1.85 -1.73; W 0.70 -0.51 -3.93"}, "end of the exchange": {"energy_over_the_lowest_site_eV": -1.211, "nearest_neighbours_A": "2 W at 2.67, 4 W at 2.74, 1 In at 3.10, 1 W at 3.14, 1 W at 3.15", "height_over_the_clean_slab's_outermost_atom_A": -0.6, "most_displaced_atom_of_the_slab": "In, by 2.73 Å, with its neighbours 2 W at 2.79, 1 Mo at 3.10, 1 W at 3.11 Å", "place": "in the place of the atom that it pushed out", "adatom's_Bader_charge_e": 0.13, "adatom's_Hirshfeld_moment_muB": 0.0, "change_in_the_work_function_eV": -0.14, "atoms_around_the_adatom_A": "Mo 0.00 0.00 0.00; W 0.85 -2.53 -0.11; W 2.67 0.04 -0.11; W -0.82 2.61 -0.10; W -2.73 -0.10 -0.10; W 0.92 1.29 -2.24; W -0.91 -1.30 -2.24; In -1.84 1.30 2.13; W -1.80 1.27 -2.24; W 1.81 -1.28 -2.25; W 1.87 2.61 -0.09; W -1.84 -2.63 -0.09"}, "other site 1": {"energy_over_the_lowest_site_eV": 1.043, "nearest_neighbours_A": "1 W at 2.40, 2 W at 2.61, 1 In at 2.67", "height_over_the_clean_slab's_outermost_atom_A": 1.13, "most_displaced_atom_of_the_slab": "In, by 0.70 Å", "adatom's_Bader_charge_e": -0.1, "adatom's_Hirshfeld_moment_muB": 0.0, "change_in_the_work_function_eV": -0.44, "atoms_around_the_adatom_A": "Mo 0.00 0.00 0.00; W -0.87 -1.22 -1.87; W 1.84 -0.72 -1.70; W -1.29 1.49 -1.70; In 1.47 2.07 -0.82; W 0.18 0.26 -3.98; W 0.16 -3.70 -1.85; W -3.54 -1.08 -1.85"}}, "clean_surface": {"work_function_eV": {"r²SCAN+rVV10": 4.71, "PBEsol": 4.68, "RPBE": 4.39}}, "free_atom": {"moment_muB": {"r²SCAN+rVV10": 6.0, "PBEsol": 6.0, "RPBE": 6.0}}, "run_times": ["r²SCAN+rVV10 relaxation of a bulk metal in the DFT code (1 atoms): 9 s on 8 vCPUs (AMD EPYC).", "r²SCAN+rVV10 relaxation of a clean slab (64 atoms): 422 s on 16 vCPUs (AMD EPYC).", "search for sites and paths on the learned potential PET-MAD-S v1.6.0 (65 atoms): 287 s on 8 vCPUs (AMD EPYC).", "r²SCAN+rVV10 single points that steer the search in the DFT code, 6 runs (65 atoms): 72 to 380 s each on 16 vCPUs (AMD EPYC, Intel Xeon).", "search for sites and paths on the learned potential PET-OMAD-S v1.0.0, corrected to the DFT points so far, 3 runs (65 atoms): 129 to 293 s each on 8 vCPUs (AMD EPYC, Intel Xeon).", "r²SCAN+rVV10 points that settle a minimum, and its search for lower states, in the DFT code, 3 runs (65 atoms): 508 to 701 s each on 16 vCPUs (AMD EPYC, Intel Xeon).", "r²SCAN+rVV10 points that settle a saddle, and its search for lower states, in the DFT code, 2 runs (65 atoms): 693 to 839 s each on 16 vCPUs (AMD EPYC, Intel Xeon).", "r²SCAN+rVV10 single point of a clean slab, with the search for lower states, in the DFT code (64 atoms): 798 s on 16 vCPUs (Intel Xeon).", "r²SCAN+rVV10 states of a free atom in the DFT code (1 atoms): 25 s on 8 vCPUs (AMD EPYC).", "r²SCAN+rVV10 single points for the adatom's vibrations in the DFT code, 2 runs (65 atoms): 220 to 525 s each on 16 vCPUs (AMD EPYC).", "PBEsol relaxation of a bulk metal in the DFT code (1 atoms): 8 s on 8 vCPUs (AMD EPYC).", "PBEsol relaxation of a clean slab, 2 runs (64 atoms): 24 to 230 s each on 16 vCPUs (AMD EPYC).", "PBEsol single point of a clean slab, with the search for lower states, in the DFT code (64 atoms): 230 s on 16 vCPUs (AMD EPYC).", "PBEsol states of a free atom in the DFT code (1 atoms): 10 s on 8 vCPUs (AMD EPYC).", "PBEsol points that settle a minimum, and its search for lower states, in the DFT code (65 atoms): 234 s on 16 vCPUs (AMD EPYC).", "PBEsol points that settle a saddle, and its search for lower states, in the DFT code, 2 runs (65 atoms): 413 to 516 s each on 16 vCPUs (AMD EPYC).", "RPBE relaxation of a bulk metal in the DFT code (1 atoms): 7 s on 8 vCPUs (AMD EPYC).", "RPBE relaxation of a clean slab, 2 runs (64 atoms): 30 to 377 s each on 16 vCPUs (AMD EPYC, Intel Xeon).", "RPBE single point of a clean slab, with the search for lower states, in the DFT code (64 atoms): 758 s on 16 vCPUs (Intel Xeon).", "RPBE states of a free atom in the DFT code (1 atoms): 9 s on 8 vCPUs (AMD EPYC).", "RPBE points that settle a minimum, and its search for lower states, in the DFT code (65 atoms): 278 s on 16 vCPUs (AMD EPYC).", "RPBE points that settle a saddle, and its search for lower states, in the DFT code, 2 runs (65 atoms): 324 to 683 s each on 16 vCPUs (AMD EPYC, Intel Xeon)."]}